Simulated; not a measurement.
{"formula": "Ba4Bi2O", "space_group": "I4mm", "property": "point defect", "of": {"defect": "interstitial O"}, "method": {"name": "DD-RSH-CAM supercell at one k-point, with the atoms held where r²SCAN+rVV10 left them after a search in PBEsol, and corrected for its size", "program": "VASP 6.6.1, with our DFT code for the band gap and the permittivities, our DFT code for the step to the valence-band top, and pydefect 0.10.1 for the correction", "known_error": "This sort of defect wasn't checked systematically, but donors' levels deeper than 0.1 eV were 0.4 eV from measured ones on average, and anion vacancies' 0.2 eV. Any check of this hybrid's levels against measurement, here or in the notes, used r²SCAN's step from the supercell's highest filled level to the valence-band top. None was repeated with the hybrid's own step, which is used here. That step is calculated in our DFT code, and is taken to be the same in VASP."}, "notes": ["Charges from 0 to −2 were calculated, in a supercell of 56 atoms whose images lie 10.5 Å apart. There, at one mean-value k-point, away from Γ, VASP relaxed ten defect structures with PBEsol, and then, with r²SCAN+rVV10, the best at each charge that the defect held. A relaxation stops, often at its first step in the second functional, once it is predicted to gain under 4 meV more in the first or 8 meV in the second, and that gain is counted. One that runs out of steps may have up to 50 meV left. The size correction (after Kumagai and Oba) uses a static permittivity of 19 to 24 by axis.", "Only its likeliest places were calculated, so a lower one may have been missed. Only the nearest neighbours are listed, so longer bonds may be left out.", "In our tests on nine oxides of Zn, Cd or main-group metals, DD-RSH-CAM's gap was always wider than the measured one, by 0.7 eV on average. So this gap may be too wide, and levels may lie nearer one edge or both than is given.", "The remaining notes are on the crystal's structure and ground state.", "The ground state's two gaps alone don't show whether spin–orbit coupling has inverted the bands.", "Without spin–orbit coupling, the gap in r²SCAN+rVV10 of a compound of Pb, Bi or Po can be far wider than the real one, as it is in PbTe and Bi₂Te₃.", "With spin–orbit coupling a gap in r²SCAN+rVV10 is usually too narrow, unless the bands are inverted, so it needn't be nearer the real one than the gap without."], "structure": {"cell": {"a": 5.26, "c": 18.766}, "sites": [["Ba", "2a", 0, 0, 0], ["Ba", "2a", 0, 0, 0.3436], ["Ba", "4b", 0, 0.5, 0.1632], ["Bi", "2a", 0, 0, 0.5276], ["Bi", "2a", 0, 0, 0.8023], ["O", "2a", 0, 0, 0.144]], "relaxed_in": "r²SCAN+rVV10", "starting_structure": "a calculated one from the Materials Project"}, "values": {"host_band_gap_eV": 1.12, "stable_charges": [0, -2], "further_charges_may_be_stable": true, "transition_levels": [{"charges": "0/-2", "above_valence_band_eV": 0.19, "below_conduction_band_eV": 0.93}]}, "ground_state": {"method": "r²SCAN+rVV10", "program": "our DFT code", "energy_above_hull_meV_per_atom": 0, "magnetic_order": "none"}, "notes_on_the_results": {"notes": ["VASP then ran DD-RSH-CAM on four of the defect's structures and on the perfect cell, with the atoms held. Those are the states that were stable in r²SCAN or might become so, and the hybrid hasn't tested any other charge. The valence-band top is the perfect cell's highest level, moved by DD-RSH-CAM's own step from its k-point to the true top, and the gap of 1.1 eV is DD-RSH-CAM's by our DFT code. These values leave out spin–orbit coupling, which narrows the ground state's gap by 0.52 eV. The step from the perfect cell's highest filled level to the valence-band top is 0.42 eV, by two DD-RSH-CAM runs in our DFT code on r²SCAN+rVV10's structures: the perfect supercell at its one k-point, and the crystal's own cell on a k-mesh. Having only one k-point shifts that level, usually downwards through the exact exchange, and counting the step from it cancels that error. DD-RSH-CAM's share of exact exchange falls from 100% at short range to 11% at long range, which is the inverse of the crystal's electronic permittivity, and is half way between at 0.4 Å.", "As the Fermi level rises through the gap, the defect's charge goes from 0 to −2. (0/−2) lies 0.19 eV above the valence-band top and 0.93 eV below the conduction-band bottom. It takes more than one electron at once (negative U), and there the charge −1 lies 0.15 eV higher by a hydrogen-like estimate. No positive state was found to be stable in the gap.", "Counting from the valence-band top, the study from r²SCAN+rVV10's energies, in HSE06's gap of 1.1 eV, has (0/−2) at 0.17 eV. That puts (0/−2) 0.90 eV below HSE06's conduction-band bottom. That study's figures are by VASP.", "At a charge of −2, it has 4 Ba at 2.49 to 2.61 Å. At a charge of 0, it has 3 Ba at 2.55 Å and 2 Bi at 2.68 to 2.75 Å.", "No run was made at a positive charge, since the search stops where PBEsol shows no level of the defect's own for more holes, so such a state isn't ruled out."]}, "run_times": {"this_property": ["Our DFT code, r²SCAN DFPT permittivity and Born charges with their ground state (7 atoms, 100 k-points, 600-point k-mesh for the density and further k-points of its own for the field's response): 94 s on 4 vCPUs (AMD EPYC 9R45).", "Our DFT code, RPA@r²SCAN dielectric matrix at one q-point with its ground state (7 atoms, 9 k-points, 1,083 empty bands, 150 eV screening cutoff): 38 s on 16 vCPUs (AMD EPYC).", "Our DFT code, DD-RSH-CAM single point (7 atoms, 75 k-points): 40 s on 16 vCPUs (AMD EPYC).", "Our DFT code, DD-RSH-CAM's screened stand-in single point with band energies (7 atoms, 75 k-points, bands at 1 k-point): 74 s on 16 vCPUs (AMD EPYC).", "Our DFT code, r²SCAN single point, 2 runs (7 atoms): 6 s (36 k-points) and 18 s (147 k-points) on 4 vCPUs (Intel Xeon).", "Our DFT code, r²SCAN single point with band energies, 2 runs (7 atoms, 100 k-points): 8 s (bands at 3 k-points) and 15 s (bands at 59 k-points) on 4 vCPUs.", "Our DFT code, HSE06 single point with band energies (7 atoms, 75 k-points, bands at 1 k-point): 65 s on 16 vCPUs (AMD EPYC).", "Our DFT code, r²SCAN single point with band energies (7 atoms, 64 k-points, bands at 4 k-points): 9 s on 4 vCPUs (AMD EPYC).", "Our DFT code, r²SCAN DFPT Γ-point phonons, permittivity and Born charges with their ground state (7 atoms, 100 k-points, 600-point k-mesh for the density and further k-points of its own for the field's response): 52 s on 16 vCPUs (AMD EPYC).", "pydefect, finite-size charge corrections, 16 runs: 2 to 8 s each on 4 vCPUs, summing to 48 s.", "Our DFT code, DD-RSH-CAM single point of the perfect supercell for the step to the valence-band top (56 atoms, 1 k-point): 2.1 min on 16 vCPUs (Intel Xeon).", "Our DFT code, DD-RSH-CAM single point with band edges for the step to the valence-band top (7 atoms, 75 k-points): 90 s on 16 vCPUs (Intel Xeon).", "Its runs, timed or not, include those on the perfect crystal, and the semilocal search for the defect's structures."]}}